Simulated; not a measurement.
{"formula": "C18H20CoN4O6", "space_group": "P-1", "property": "magnetic ground state among collinear orders", "method": {"name": "r²SCAN+rVV10", "program": "dft", "known_error": "On insulators without a U in our tests, it told rightly whether a magnet has a net moment or is an antiferromagnet in 124 of 135, missed measured ordered moments by 0.4 μB on average, and gave an order to 9 of 22 that really have none. Its competing phases and elements may have used any of our builds. Put on one zero, their energies agreed within 0.13 meV per atom in nine of ten, but about one magnetic run in fifty ended in another state."}, "notes": ["The moments are spins alone, and a site's is that within a sphere whose radius is about 0.4 of its atom's shortest bond.", "A label such as O2 counts that element's sites, in the structure's order.", "Without a U, the gap in r²SCAN+rVV10 of a compound with moments on an open d shell can be several times too narrow."], "caution": "Some of these results are doubtful; see the notes after them.", "values": {"magnetic_order": "ferromagnetic", "kind_of_order_is_decided_in_this_method": false, "net_moment_μB_per_formula_unit": 3.0, "magnetisation_T": 0.08, "site_moments_μB": {"Co": 2.59, "O2": 0.03}, "list_of_orders": [{"order": "spins opposed in all of the Co–Co pairs at 6.88 Å, none at 8.55 Å and none at 8.76 Å", "energy_meV_per_magnetic_atom": -0.3}, {"order": "spins opposed in all of the Co–Co pairs at 6.88 Å, none at 8.55 Å and all at 8.76 Å", "energy_meV_per_magnetic_atom": -0.3}, {"order": "spins opposed in none of the Co–Co pairs at 6.88 Å, all at 8.55 Å and all at 8.76 Å", "energy_meV_per_magnetic_atom": -0.3}, {"order": "spins opposed in none of the Co–Co pairs at 6.88 Å, all at 8.55 Å and none at 8.76 Å", "energy_meV_per_magnetic_atom": -0.3}, {"order": "parallel spins", "energy_meV_per_magnetic_atom": 0}]}, "structure": {"cell": {"a": 6.878, "b": 8.55, "c": 8.764, "alpha": 101.4, "beta": 113.14, "gamma": 103.94}, "sites": [["N", "2i", 0.1297, 0.9864, 0.2542], ["N", "2i", 0.2664, 0.0654, 0.5445], ["H", "2i", 0.0682, 0.6479, 0.0715], ["H", "2i", 0.1678, 0.4479, 0.2355], ["H", "2i", 0.1806, 0.2349, 0.4011], ["H", "2i", 0.2781, 0.9775, 0.9033], ["H", "2i", 0.3231, 0.5389, 0.5578], ["H", "2i", 0.3142, 0.8452, 1.0019], ["H", "2i", 0.3213, 0.1374, 0.6714], ["H", "2i", 0.3015, 0.5189, 0.8538], ["H", "2i", 0.3829, 0.8296, 0.7271], ["H", "2i", 0.4781, 0.5395, 0.1698], ["Co", "1a", 0, 0, 0], ["C", "2i", 0.1348, 0.6863, 0.2129], ["C", "2i", 0.1668, 0.8498, 0.3082], ["C", "2i", 0.1901, 0.5758, 0.3056], ["C", "2i", 0.1911, 0.1107, 0.3988], ["C", "2i", 0.2537, 0.8987, 0.4922], ["C", "2i", 0.2775, 0.6271, 0.489], ["C", "2i", 0.3116, 0.7895, 0.5857], ["C", "2i", 0.3798, 0.2798, 0.0179], ["C", "2i", 0.4802, 0.5332, 0.9222], ["O", "2i", 0.1961, 0.8776, 0.9235], ["O", "2i", 0.2492, 0.2369, 0.0818], ["O", "2i", 0.4052, 0.1758, 0.9074]], "relaxed_in": "r²SCAN+rVV10", "starting_structure": "a measured one from the Crystallography Open Database"}, "ground_state": {"method": "r²SCAN+rVV10", "program": "dft", "energy_above_hull_meV_per_atom": 137}, "notes_on_the_results": {"notes": ["By their coarse meshes of k-points, the list's energies can be several meV off.", "The lowest orders that were compared lie within 1 meV per magnetic atom of each other, so in this method the crystal would order only below about 10 K, if at all, unless other pairs of spins couple more strongly.", "The magnetic order is undecided, since the lowest states are too close to rank with confidence. One of them has opposed spins and no net moment, and the values are for another.", "No state is clearly lower than this one, of those found from nine collinear starts. The list's distances and energies, per Co, are from rougher runs with fewer k-points, on the structure relaxed from parallel spins. With the full k-points, and relaxed only where that promised a gain, the best other state lies 0.3 meV per Co lower. That is so slight that parallel spins are shown by convention. The list leaves out further states, from 0.0 up.", "Other spin states of Co were relaxed from the one that is given, of a net 3 μB per Co, with any net moment held. They kept its symmetry, so another distortion could lower them. The state of 1 μB lies 133 meV per Co higher."]}}